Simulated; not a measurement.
{"formula": "TaVP", "space_group": "Pnma", "property": "optical response and colour of a metal", "method": {"name": "r²SCAN", "program": "dft", "known_error": "In our tests on 21 metals, its reflectance near 633 nm missed the measured one by 4 percentage points in the median, but by 19 to 28 in copper, TiN and AuAl₂, and in an earlier test by 38 in VN."}, "notes": ["The spectrum is that of independent particles, without local fields or spin–orbit coupling. The free electrons' damping isn't calculated, but taken as 0.1 eV. The transitions between bands are smeared by 0.1 eV, and their lifetimes, which would smooth peaks and dips, are left out.", "A reflectance is a flat surface's at normal incidence, and the colour is that of its mirror reflection in daylight. They and ε are means over polarisations. The film is free-standing and has that mean ε, and the sunlight is AM1.5G. The sphere is far smaller than the wavelength, and a value for a range is a mean over photon energy.", "The lowest plasmon is taken as the first energy at which ε₁ rises through zero with an ε₂ under 2, or under 5 if that zero is sharp. The strongest peak of energy loss can lie far higher. Over 8 eV ε₁ often grazes zero, so the plasmon can be many eV wide, and another zero could have counted. Its energy hasn't been tested against measurement."], "values": {"unscreened_plasma_energy_of_free_electrons_eV": 4.35, "least_unscreened_plasma_energy_over_polarisations_eV": 4.02, "polarisation_of_plasmon_and_onset": "along a", "lowest_plasmon_eV": 22.14, "interband_onset_eV": null, "reflectance_percent": {"450 nm": 51, "550 nm": 55, "633 nm": 57, "650 nm": 57}, "permittivity_at_633_nm": {"ε1": -0.33, "ε2": 25}, "interband_ε2": {"0.5 eV": 99, "0.75 eV": 62, "1 eV": 40, "1.25 eV": 26, "1.5 eV": 24, "2 eV": 24, "3 eV": 18, "5 eV": 9.9}, "plasmonic_quality_−ε1/ε2_at_633_nm": 0.01, "colour_CIELAB": {"L*": 79, "a*": 2, "b*": 3, "C*": 4}, "sunlight_absorbed_by_an_opaque_piece_percent": 39, "daylight_through_a_10_nm_film_percent": 21, "width_of_hyperbolic_range_eV": 0.0, "absorption_of_a_small_sphere_in_water_um2_per_um3": {"400 to 700 nm": 12, "700 to 1350 nm": 4.9}, "mean_interband_ε2_from_800_to_2500_nm": 45}, "structure": {"cell": {"a": 6.378, "b": 3.386, "c": 7.662}, "sites": [["Ta", "4c", 0.0378, 0.25, 0.167], ["V", "4c", 0.1377, 0.25, 0.5577], ["P", "4c", 0.2615, 0.25, 0.8594]], "relaxed_in": "r²SCAN", "starting_structure": "a calculated one from the Materials Project"}, "ground_state": {"method": "r²SCAN", "program": "dft", "energy_above_hull_meV_per_atom": 0, "magnetic_order": "none"}, "notes_on_the_results": {"notes": ["The free electrons' plasma energy is 4.35 eV (4.9 along a, 4.0 along b and 4.1 along c). The plasmon is given for light polarised along a, where the crystal conducts best. That polarisation's ε₁ first rises through zero at 2.29 eV, but with an ε₂ of 17 that is too damped to count as a plasmon. The lowest zero that is sharp, or has little loss, is the plasmon at 22.14 eV.", "For light polarised along a, the ε₂ of the transitions between bands is already over 1 at 0.3 eV, the lowest energy that is looked at, so no onset is given. A clear window, in which it stays under 1 just above the plasmon, is looked for only where the plasmon lies under 5 eV.", "At 633 nm, by axis, ε is −1.2 + 22i along a, −2.2 + 26i along b and 2.5 + 26i along c. Depending on the polarisation, it reflects 56% along a, 59% along b and 56% along c, a contrast of 3 points.", "The absorption of a small sphere of it in water has no strong, clear peak between 0.5 and 5 eV, but rises to 44 μm² per μm³ by 5 eV. The sphere's plasmon needs ε₁ near −3.5 and a small ε₂.", "From 5.60 eV to 6.70 eV, ε₁ is negative for one polarisation and positive for another, and that is the widest of several such stretches. But to count as hyperbolic it has to be larger in size than ε₂ in both, and no such range is 0.05 eV wide. Within that stretch it comes nearest at 5.96 eV, where ε is 0.62 + 11i along a, −1.7 + 10i along b and 2.1 + 8.0i along c."]}, "run_times": {"this_property": ["r²SCAN single point with independent-particle optics (12 atoms, 360 k-points, 180-point k-mesh for the optics, 156 bands, k·p interpolation between the k-points): 1.9 min on 4 vCPUs (AMD EPYC)."]}}